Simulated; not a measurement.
{"property": "adsorption energy", "adsorbate": "SiMe3(NHSiMe3)", "adsorbate_name": "hexamethyldisilazane", "adsorbate_formula": "C6H19NSi2", "surface": "bare rutile SnO₂(110)", "series": ["Adsorption of trimethylsilyl compounds, Me3SiX, on bare rutile SnO₂(110), changing the group X", "Adsorption of SiMe3(NHSiMe3) on bare oxides, changing the oxide", "Adsorption of SiMe3(NHSiMe3) on the bare (110) faces of rutile oxides, changing the metal", "Adsorption of SiMe3(NHSiMe3) on rutile SnO₂(110), changing how the surface is ended"], "definition": "The energy of the slab with one adsorbate, less those of the relaxed clean slab and the free adsorbate, so that a negative one means binding. It has no zero-point, thermal or spin–orbit term.", "method": "Plane-wave PAW DFT, with a dipole correction and Gaussian smearing of 0.01 eV, extrapolated to none. r²SCAN+rVV10 relaxed the slabs at a cutoff of 570 eV with the Γ point. rev-vdW-DF2, RPBE-D3, HSE06-D3 and ωB97M-V are self-consistent single points on those structures, at 510 eV (570 for ωB97M-V). D3 is the dftd3 library's, with zero damping for RPBE and Becke–Johnson damping for HSE06. The free adsorbate is in a box, at Γ, relaxed from a conformer that the learned potential OrbMol chose. The DFT code's cutoffs are the middle of a smooth edge, and its single points have its search for lower electronic states. The slab's runs have no spin, and that with the adsorbate was tested for a magnetic state.", "slab": "The slab was cut from the bulk crystal, with 4 trilayers, of which the lowest 2 are held. Its back is bare and relaxed. Its cell has 96 O and 48 Sn, and one adsorbate on one side, which is 0.78 per nm².", "search": "The learned potential PET-MAD with D3 and another learned potential proposed poses from 240 starts and 48 further moves. DFT took a few steps in 13 trials, and went on to relax 4. The search was for the whole molecule, and didn't look for its reactions, whose products may lie much lower. Starts were put in contact, so a barrier may lie between the gas and a structure here.", "known_errors": "Against 25 measured energies of small molecules on bare MgO, TiO₂ and ZnO, r²SCAN+rVV10 passed our check. It missed them by 0.12 eV on average (20% of their mean), always binding too strongly, and changes between like cases by 0.08 eV (23%). The other methods' errors in the energies were 9% in rev-vdW-DF2, 17% in RPBE-D3, 24% in HSE06-D3 and 19% in ωB97M-V. None of those adsorbates had Si, so this case counts as unchecked. In 76 adsorptions of molecules on silicon and, less often, its oxide and nitride, mostly weak ones, the mean differences from our values corrected to CCSD(T) were 8% (0.05 eV) for r²SCAN+rVV10, 10% for rev-vdW-DF2, 12% for ωB97M-V, 15% for RPBE-D3 and 17% for HSE06-D3. In 70 random cases, two searches that were at least as thorough as this one differed by over 0.05 eV in five (by up to 1.2 eV, or about 50%), and in a sixth only one of them found a minimum with the molecule whole. So a lower structure is missed in a few per cent or more. In 25 cases, 1.3 to 2 times the area moved the energy by 0.02 eV on average (1%), and 0.19 at most. In 27 cases on nine crystalline faces, a slab half as thick again moved it by 0.01 eV on average (1%) and 0.08 at most, but on rutile TiO₂(110) the thickness moved it by up to 0.3 eV (12%).", "notes": ["Binding on this face changes with the number of layers. On the bare slab, split water is bound about 0.1 eV (6%) more weakly than with five or six."], "doubts": ["Some of these results are doubtful; see the notes after them."], "adsorption_energy_eV": {"r²SCAN+rVV10": -2.26, "rev-vdW-DF2": -1.77, "RPBE-D3": -1.59, "HSE06-D3": -2.42, "ωB97M-V": -2.45}, "agreement": "The 5 functionals agree on the sign. They span 0.86 eV, or 38% of r²SCAN+rVV10's value.", "lower_product_from_another_start": {"about": "So in r²SCAN+rVV10 the whole adsorbate is at best metastable. The barrier to this wasn't calculated and may be high, and other products may lie lower.", "mesh": "This state may have a partly filled band, so it and the clean slab also had single points with a Γ-centred 3×3 mesh. Those raise its energy in r²SCAN+rVV10 by 0.89 eV (22% of the first value), and give the values here. A rise from filling a band belongs to this coverage, and would be smaller for a more dilute adsorbate.", "binding": "It is split into C3H10NSi (bonded to the surface's O) and C3H9Si (bonded to the surface's O). Within the adsorbate 1 Si–C and 1 Si–N bonds opened and 1 C–N bond formed.", "energy_from_the_same_zero_eV": {"r²SCAN+rVV10": -3.06, "rev-vdW-DF2": -3.31, "RPBE-D3": -2.94, "HSE06-D3": null, "ωB97M-V": null}, "why_null": {"HSE06-D3": "It was run only on the first mesh, which is too coarse for this state.", "ωB97M-V": "This state may have a partly filled band, which a hybrid with full exchange at long range doesn't suit."}, "the_same_on_the_first_mesh_which_is_too_coarse_eV": {"r²SCAN+rVV10": -3.95, "rev-vdW-DF2": -4.2, "RPBE-D3": -3.82, "HSE06-D3": -3.99, "ωB97M-V": null}}, "log10_of_the_desorption_rate_per_s": {"about": "Only an estimate, which takes the binding energy for the barrier. Its prefactor of 1e16 per second is assumed, and could be off by two or three powers of ten. Each 0.1 eV of error in the energy is about another, and r²SCAN+rVV10 mostly binds too strongly, so the true rate is probably higher, and may lie outside the range. A reaction may come first.", "150 °C": {"r²SCAN+rVV10": -11, "range_over_the_functionals": [-13, -3]}, "300 °C": {"r²SCAN+rVV10": -4, "range_over_the_functionals": [-6, 2]}}, "in_r²SCAN+rVV10": {"geometry": {"about": "A bond here is a distance within 0.4 Å of the sum of two covalent radii, or 0.3 Å with H.", "binding": "Its N is bonded to 1 Sn of the surface. It donates 1 hydrogen bond.", "bonds_to_the_surface": {"adsorbate N (which had bonds to 1 H and 2 Si) to surface Sn (which had bonds to 5 O)": {"ang": [2.38], "bond_index_ICOBI": [0.41]}}, "hydrogen_bonds_ang": [{"adsorbate N–H···O": 1.95}], "height_of_its_lowest_N_over_the_outermost_O_ang": 1.0, "its_most_changed_bonds_free_and_adsorbed_ang": {"Si–N": [[1.732, 1.835], [1.732, 1.833]], "N–H": [[1.01, 1.046]], "Si–C": [[1.871, 1.855], [1.869, 1.859], [1.871, 1.865], [1.871, 1.868]]}, "angles_free_and_adsorbed_deg": {"at its bonded N": [[114.5, 114.5, 131.0], [101.2, 106.6, 108.6]]}, "largest_move_in_the_slab_but_for_H_ang": {"Sn": 0.22}, "shortest_distance_to_its_periodic_images_ang": 5.39}, "parts_of_the_energy_eV": {"straining_the_slab": 0.47, "straining_the_adsorbate": 0.92, "between_its_periodic_images_without_the_slab": -0.01, "joining_the_two_in_those_shapes": -3.64}, "rVV10's_term_within_the_whole_eV": -0.85, "bader_charges_e": {"net_on_the_adsorbate's_atoms": 0.26, "at_its_closest_bonds_before_and_after": {"adsorbate N (which had bonds to 1 H and 2 Si)": [-1.99, -1.93], "surface Sn (which had bonds to 5 O)": [2.53, 2.54]}}, "dipole_of_the_free_adsorbate_debye": 0.47, "shift_of_the_vacuum_level_on_adsorption_eV": -1.5, "other_relaxed_structures_on_the_first_mesh": [{"binding": "Its C is near enough to the surface's Sn for a long or partial bond.", "closest_bonds": ["adsorbate C (which had bonds to 3 H and 1 Si) to surface Sn (which had bonds to 5 O), 2.67 Å"], "energy_from_the_same_zero_eV": -1.56}], "structure": {"about": "In Å, from the slab's nearest atom, with z along the outward normal.", "cell_ang": [[11.709, 0.0, 0.0], [4.018, 10.997, 0.0], [0.0, 0.0, 37.0]], "adsorbate": ["Si 0.70 -3.54 2.03", "C -0.01 -2.66 3.52", "H -0.74 -1.91 3.20", "H -0.54 -3.41 4.11", "H 0.72 -2.17 4.17", "C -0.82 -4.22 1.18", "H -1.42 -3.46 0.66", "H -1.49 -4.62 1.95", "H -0.53 -5.12 0.63", "C 1.79 -4.98 2.45", "H 2.06 -5.00 3.50", "H 2.70 -5.01 1.85", "H 1.25 -5.90 2.22", "C 1.95 0.08 2.77", "Si 2.80 -1.42 2.07", "C 3.53 -2.54 3.36", "C 4.31 -0.79 1.17", "N 1.58 -2.29 1.01", "H 1.93 0.87 2.01", "H 2.52 0.45 3.62", "H 0.93 -0.10 3.10", "H 2.85 -2.95 4.09", "H 4.09 -3.36 2.90", "H 4.26 -1.92 3.90", "H 5.00 -0.35 1.90", "H 4.00 0.08 0.56", "H 4.87 -1.60 0.69", "H 0.89 -1.53 0.81"], "nearest_atoms_of_the_slab": ["O 0.00 0.00 0.00", "O 3.76 -5.35 0.00", "O -2.67 -1.74 0.00", "Sn -0.80 -4.45 -1.56", "Sn 4.48 -0.78 -1.56", "O 2.57 1.92 0.00", "Sn 1.84 -2.61 -1.34", "O 5.08 1.18 -1.35", "O -1.40 -6.41 -1.29", "O 3.89 -2.72 -1.30", "O 6.36 -3.50 0.01", "O 1.12 -7.19 0.01", "O -0.23 -2.51 -1.40", "O 2.45 -0.64 -1.39", "O -2.84 -4.36 -1.34", "O 1.22 -4.57 -1.26", "O 6.51 -0.87 -1.28", "Sn -1.40 -0.80 -1.21", "Sn 1.24 1.04 -1.20", "Sn 2.44 -6.27 -1.18", "Sn -4.02 -2.62 -1.18", "Sn 3.85 2.88 -1.19", "Sn 5.07 -4.44 -1.19", "Sn -3.41 -6.30 -1.59", "Sn 7.09 1.05 -1.59"]}}, "orbital_levels_from_the_vacuum_eV": {"about": "A thin slab's edges differ from a thick crystal's, and may be those of either face. An empty level within 1.2 eV of the vacuum is left out.", "r²SCAN+rVV10": {"clean_slab_over_the_whole_zone": {"highest_filled": -7.83, "lowest_empty": -6.4}, "free_adsorbate": {"highest_filled": -5.75}, "with_the_adsorbate_on_the_mesh": {"highest_filled": -6.36, "lowest_empty": -4.85, "shares_of_those_on_the_adsorbate": [0.0, 0.01]}}, "HSE06": {"clean_slab_over_the_whole_zone": {"highest_filled": -8.64, "lowest_empty": -6.22}, "free_adsorbate": {"highest_filled": -6.41}, "with_the_adsorbate_on_the_mesh": {"highest_filled": -7.18, "lowest_empty": -4.68, "shares_of_those_on_the_adsorbate": [0.0, 0.01]}}}, "notes_on_the_results": {"doubts": ["In the product from another start the highest filled level lies on the slab, and in HSE06 is 1.8 eV above that of the clean one, when both are counted from the vacuum on the slab's far side. That is close to the clean one's gap on the relaxations' mesh (2.4 eV), given that a transfer of charge also shifts the bands. So electrons have probably gone into the slab's conduction band. That energy may then depend more than usual on the coverage and the functional, and a self-trapped state, which could be lower, wasn't searched for."]}, "runs_below": "They are those on the slab with its adsorbate, and any that ran out of memory. The references' had like inputs, and are left out with their warnings. The first steps were stopped after six on purpose, which the DFT code can call a failure.", "run_times": ["run in the DFT code that needed more memory, 3 runs: 43 to 918 s each on 8 vCPUs (AMD EPYC, Intel Xeon).", "relaxations with a learned potential, and not DFT (172 atoms): 70 s on one shared H100.", "search for poses with the learned potential PET-MAD-S 1.6.0 and D3 (172 atoms): 1,613 s on 16 vCPUs (Intel Xeon).", "r²SCAN+rVV10 first steps from several poses in the DFT code, 4 runs (172 atoms): 285 to 859 s each on 8 vCPUs (AMD EPYC, Intel Xeon).", "r²SCAN+rVV10 relaxation, 4 runs (172 atoms): 215 to 1,018 s each on 8 vCPUs (AMD EPYC, Intel Xeon).", "r²SCAN+rVV10 single point, 4 runs (172 atoms): 154 to 316 s each on 16 vCPUs (Intel Xeon).", "rev-vdW-DF2 and RPBE single points, 2 runs (172 atoms): 273 to 309 s each on 8 vCPUs (Intel Xeon).", "HSE06 single point, 2 runs (172 atoms): 1,650 to 1,891 s each on 8 vCPUs (Intel Xeon).", "ωB97M-V single point, 2 runs (172 atoms): 1,773 to 1,868 s each on 16 vCPUs (Intel Xeon).", "rev-vdW-DF2 single point (172 atoms): 242 s on 16 vCPUs (Intel Xeon).", "RPBE single point (172 atoms): 153 s on 16 vCPUs (AMD EPYC)."]}